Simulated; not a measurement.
{"formula": "Y2MgRh4Ge3", "space_group": "P-4m2", "property": "Bader charges", "method": {"name": "r²SCAN, with Bader's analysis of the density", "program": "our DFT code", "known_error": "In our tests on over 100 crystals, our DFT code's and VASP's mean charges of an element differed by 0.01 e in the median, and by about 0.3 e at most, in perchlorates, where our DFT code's match a calculation with all the electrons."}, "notes": ["Sites are numbered by element in the order of the structure's list, and are given only where an element's atoms differ by 0.05 e or more.", "A Bader charge is not an oxidation state: in a salt it's usually smaller, and in an alloy it also counts how the atoms share the space.", "Our own script averages the atoms' charges, and gives any maximum of the density on a bond between two like atoms of a non-metal or metalloid to those atoms.", "Electrons between the atoms, as in an electride, count as an atom's unless the density has a maximum there."], "values": {"mean_charges_e": {"Y": 1.8, "Mg": 1.55, "Rh": -1.16, "Ge": -0.17}, "charges_of_unlike_sites_e": {"Rh1": -0.69, "Rh2": -0.7, "Rh3": -1.62, "Ge1": -0.42, "Ge2": -0.05}, "mean_basin_volumes_Å3": {"Y": 15.5, "Mg": 5.7, "Rh": 22.1, "Ge": 17.5}}, "structure": {"cell": {"a": 4.082, "c": 10.659}, "sites": [["Y", "2g", 0, 0.5, 0.2571], ["Mg", "1a", 0, 0, 0], ["Rh", "1c", 0.5, 0.5, 0.5], ["Rh", "1d", 0, 0, 0.5], ["Rh", "2g", 0, 0.5, 0.8546], ["Ge", "1b", 0.5, 0.5, 0], ["Ge", "2g", 0, 0.5, 0.6273]], "relaxed_in": "r²SCAN", "starting_structure": "a calculated one from the Alexandria database"}, "ground_state": {"method": "r²SCAN", "program": "our DFT code", "energy_above_hull_meV_per_atom": 39, "magnetic_order": "none"}, "run_times": {"this_property": ["Our DFT code, r²SCAN single point with Bader charges (10 atoms, 486 k-points): 38 s on 4 vCPUs (AMD EPYC)."]}}